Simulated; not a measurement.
{"fragment": "CH3C(CH)C(CH)CH3", "formula": "C6H8", "face": "RuAl(110)", "about": "Part of a network of reactions for the thermal atomic layer deposition of RuAl on itself. The slab was cut from the crystal at rev-vdW-DF2's lattice (a = 2.993 Å), and is 6.3 Å thick, with its lowest 50% of atoms held and Al and Ru outermost. In rev-vdW-DF2 its surface energy is 42% above that of the lowest face that was tried, (100), at chemical potentials midway between those of the film's equilibria with its two neighbouring solids. In rev-vdW-DF2's tests of this slab with Cl, CO and an adatom, a finer k-mesh than the energies' moved an energy of adsorption by up to 0.007 eV (0.4%), a wider cell (where the site was the same) by 0.01 eV (0.6%), and more held layers by 0.05 eV (2.7%), where the percentages are of those energies' mean size. The clean slab has no moment in rev-vdW-DF2, but r²SCAN+rVV10 has a magnetic state that is 1 meV an atom lower, which isn't used.", "method": "Plane-wave PAW DFT. rev-vdW-DF2 made the structures and vibrations, from starts that learned potentials proposed, and r²SCAN+rVV10, optB88-vdW and RPBE are single points on those structures. optB88-vdW is close kin to rev-vdW-DF2, so their agreement shows little, and RPBE has no dispersion, so it binds large fragments too weakly. A star marks what is adsorbed. Each fragment is alone in its cell on a clean face, where a film that grows is crowded and rough. Energies are electronic, with no zero-point energy unless they say so. The slab is Al32Ru32, with its lowest 32 atoms held, in a cell of 1.01 nm² by 25 Å, with a dipole correction. Its k-mesh is 2×2 shifted for structures and 3×3 for energies, which are extrapolated from a Gaussian smearing of 0.2 eV. Each energy had a search for lower electronic states. rev-vdW-DF2's also tested for a magnet, and the other methods have spin only where it found one. Free molecules and solids were relaxed in rev-vdW-DF2 too, in cells and meshes of their own, and each method has one cutoff for them and the slab. Atoms count as bonded within 1.22 times the sum of their covalent radii plus 0.1 Å, and hollows of different stacking aren't told apart. Wavenumbers are with the slab held still, so by the reduced mass the stretch of a bond to one of its atoms is too low, by up to about half where that atom is much the lighter.", "search": "The learned potential PET-MAD relaxed 112 starts, which were made by docking it at random sites. It then tried 96 changes to the lowest. Another learned potential relaxed 144 more starts. DFT relaxed 5 of the proposed structures.", "known_errors": ["Against 9 binding energies of H, O and small molecules on Ru, Rh and Ir, derived from measurements, the mean absolute error was 0.33 eV (29% of the mean size) in rev-vdW-DF2, 0.49 (43%) in r²SCAN+rVV10, 0.33 (29%) in optB88-vdW and 0.29 (25%) in RPBE. In rev-vdW-DF2, all of them were too strong. RPBE's error is mostly that of NH₃ and two alkanes, which it binds too weakly or not at all. In rev-vdW-DF2, 7 differences between them of over 0.2 eV (0.61 on average) were 25% off, and 100% had the right sign. So rev-vdW-DF2 missed our pass mark (0.2 eV and 25%, with differences under 50% off and 85% right in sign). Trends between faces are barely tested. No measured case had a halogen, a precursor or a large ligand, or was on Mo or a compound.", "A random 75 early fragments were searched again, about three times as hard and from another seed. In rev-vdW-DF2 that found a state over 0.1 eV lower (3% of a mean formation energy) in 6 of them, by at most 0.8 eV. The larger ones among them had had about 50 to 65 starts on PET-MAD, where later ones have 112."], "first_starts_that_became_something_else_on_PET-MAD": {"cyclo[C(CH3)C(CH3)CHCH]*": 5, "CH3C(C)C(CH)CH3* + H*": 1}, "formation_energy_eV": {"reaction": "6 CH4(g) → CH3C(CH)C(CH)CH3* + 8 H2(g)", "rev-vdW-DF2": 4.55, "r²SCAN+rVV10": 5.08, "optB88-vdW": 4.68, "RPBE": 6.6, "range": "2.05 eV, 39% of their mean size (0.53 eV without RPBE)", "signs": "agree"}, "in_rev-vdW-DF2": {"bonded": "C to 1 Al and 2 Ru (×2); H to 1 Ru (×2)", "bonds_to_the_slab_Å": {"C1–Ru(s)": [2.06, 2.21], "C1–Al(s)": [2.17], "H2–Ru(s)": [1.88], "C9–Ru(s)": [2.06, 2.21], "C9–Al(s)": [2.17], "H10–Ru(s)": [1.88]}, "own_bonds_Å": {"C1–H2": 1.19, "C1–C3": 1.42, "C3–C4": 1.5, "C3–C8": 1.42, "C8–C9": 1.43, "C9–H10": 1.19, "C8–C11": 1.5}, "bader_charge_e": -1.29, "bader_charges_e": {"C1": -0.67, "C3": -0.02, "C4": 0.02, "C8": -0.02, "C9": -0.67, "C11": 0.02}, "work_function_eV": {"clean": 4.91, "with_it": 4.23}, "d_band_centre_of_the_bonded_atoms_when_clean_eV": -0.83, "largest_move_of_a_slab_atom_Å": 0.15, "wavenumbers_cm-1": "61 101 112 119 132 240 257 285 290 337 405 521 529 549 594 626 638 771 959 964 981 1004 1085 1198 1268 1303 1350 1356 1357 1411 1417 1429 1437 1447 2113 2115 2923 2924 2971 2973 3014 3014", "poses_and_their_eV_above_it_on_the_structures_mesh": [["C to 1 Al and 2 Ru (×2); H to 1 Ru (×2)", 0.0], ["C to 1 Al and 2 Ru (×2); C to 1 Al and 1 Ru (×2)", 0.04], ["C to 1 Al and 2 Ru (×2); C to 1 Ru (×2)", 0.18], ["C to 2 Al and 1 Ru; C to 1 Al; C to 1 Ru; C to 1 Al and 2 Ru", 0.24], ["C to 1 Al and 2 Ru (×2); C to 1 Al and 1 Ru (×2)", 0.28]], "structure_Å": "C1 0.00 0.00 1.46; H2 -0.97 -0.57 1.84; C3 0.96 0.03 2.51; C4 1.02 -0.99 3.61; H5 0.82 -0.54 4.59; H6 2.02 -1.45 3.66; H7 0.28 -1.79 3.43; C8 1.78 1.20 2.51; C9 1.49 2.11 1.46; H10 1.71 3.22 1.84; C11 2.77 1.48 3.61; H12 2.28 1.53 4.59; H13 3.28 2.44 3.43; H14 3.53 0.69 3.66; Al(s) 1.19 -1.05 -0.01; Ru(s) 0.12 1.50 0.06; Ru(s) -1.43 -0.93 0.05; Al(s) 2.88 1.34 -0.01; Ru(s) 1.89 3.77 0.05"}, "run_times": ["a search for a fragment's poses with the learned potential PET-MAD (78 atoms): 490 s on 16 vCPUs (AMD EPYC).", "relaxations with a learned potential, and not DFT (78 atoms): 16 s on one shared H100.", "rev-vdW-DF2 relaxation of a slab, 6 runs (64 to 78 atoms): 22 to 318 s each on 16 vCPUs (AMD EPYC, Intel Xeon).", "rev-vdW-DF2 single point on a slab, with a search for lower electronic states, 4 runs (64 to 78 atoms): 15 to 615 s each on 16 vCPUs (AMD EPYC, Intel Xeon).", "r²SCAN+rVV10 single point on a slab, with a search for lower electronic states, 2 runs (64 to 78 atoms): 79 to 202 s each on 16 vCPUs (AMD EPYC, Intel Xeon).", "optB88-vdW single point on a slab, with a search for lower electronic states, 2 runs (64 to 78 atoms): 29 to 71 s each on 16 vCPUs (AMD EPYC, Intel Xeon).", "RPBE single point on a slab, with a search for lower electronic states, 2 runs (64 to 78 atoms): 24 to 60 s each on 16 vCPUs (AMD EPYC, Intel Xeon).", "rev-vdW-DF2 force constants of an adsorbate by finite differences in the DFT code, 3 runs (78 atoms): 511 to 1,099 s each on 16 vCPUs (Intel Xeon)."]}